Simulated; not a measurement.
{"conductor": "Mo (bcc)", "boundary": "Σ3 (110) twist boundary", "disorientation_deg": 60.0, "guest": "F", "series": ["The resistance that guests add to the Σ3 (110) twist boundary of Mo (bcc)", "The resistance that F adds to conductors' grain boundaries"], "method": "Landauer transmission at zero bias between two semi-infinite perfect crystals, from plane-wave PAW DFT in our DFT code, in r²SCAN, PBEsol and LAK (the meta-GGA of Lebeda, Aschebrock and Kümmel), all on one structure. The junction's potential comes from a slab of 70 atoms, with about 15 Å or more of each crystal, k-points that span 38 Å or more, a Gaussian smearing of 0.1 eV and no search for lower electronic states. Each crystal's potential comes from a bulk run of its own. The plane waves fade out smoothly around 570 eV in r²SCAN, 510 eV in PBEsol and 570 eV in LAK. The conductance per area, G, is averaged over the electrons' energies at 300 K, with the atoms at rest, and is summed over 1,583 inequivalent k-points in r²SCAN, which the program refined. With G₁ and G₂ the perfect crystals' ballistic conductances, the specific resistance is 1/G − (1/G₁ + 1/G₂)/2, a formula that takes the arriving electrons' directions to be randomised. 1 fΩ m² is 10⁻¹⁵ Ω m². Those sizes and methods are of the cell with 4.75 guests per nm². The clean boundary has the same cutoffs, in its own repeat.", "structure_found_by": "The clean boundary is flat, ordered and at 0 K. 2,604 trials on interatomic potentials, ranked by the learned potential PET-MAD, proposed its forms. r²SCAN relaxed the best in a periodic bicrystal, whose boundaries are about 15 Å apart, and this is the lowest that ended soundly, or the simplest that ties with it. It was then set between two perfect crystals at r²SCAN's lattice, which were held at the offset of that bicrystal's grains, and r²SCAN relaxed the 20 Å between them again, in a slab with about 7 Å or more of each. At 1.19 guests per nm², a learned potential proposed the guest's sites, r²SCAN relaxed 10 of them, and the lowest sound one was taken. Each denser cell starts from that site in a smaller repeat, with no new search, so it needn't be the lowest form at its coverage, and whether it would form wasn't calculated. Every cell was relaxed as a bicrystal with guests at one of its two boundaries, whose grains could part and slide, and then between perfect crystals as the clean one was. The guests are an ordered array, and not a random one. The dilute guest had no moment over 0.1 μB, so no cell has spin.", "tests": "On 15 ordered grain boundaries in 11 conductors, 25 Å of each crystal in the slab changed the resistance by at most 0.5%. Relaxing a region about 10 Å thicker around each of those boundaries changed its resistance by at most 2%. As a second code, SIESTA with TBtrans repeated 200 of our smaller ordered boundaries in PBEsol, on the same structures and by the same formula. Of those, 95 had a guest, and 183 were drawn at random. It gave no result on 2 more. Our DFT code's whole resistance differed from SIESTA's by a median 1.3%, and by at most 20%. In seven null tests, in which the guest was the host's own atom in a shaken supercell, the resistance came within 1.5% of the clean boundary's, and our margin for a real change is twice that. Without the refined run, what the guests add in the main method moved by a median 0.2% of the clean boundary's resistance, and by at most 3%, in 51 cells of 19 cases. A null test at copper's coherent twin was then 3.6% off, so without that run the margin is 7% at a boundary that reflects under a tenth.", "lab_check": "We found no usable measurement of what a known amount of an impurity adds to a boundary's resistance. On elemental metals' clean boundaries this method missed its lab check, as in earlier studies, since real polycrystals resisted up to several times as much.", "the_dilute_site": {"about": "In r²SCAN and PBEsol, on r²SCAN's structures, scaled to each method's lattice, at a fixed length and at 0 K. A negative energy favours the boundary over the guest's lowest site in the bulk. No such energy is given in RPBE, where another form or spin state of the guest at this boundary lies over 0.05 eV below this one. In 20 tests, twice the area moved such an energy by about 0.04 eV on average (3 to 6% of the mean size), and by 0.2 eV at most. The lab check above isn't of these energies.", "sort": "an added atom", "distance_from_the_boundary's_plane_A": 0.13, "segregation_energy_eV": {"r²SCAN": -0.83, "PBEsol": -0.68}}, "by_coverage": [{"guests_per_nm2": 1.19, "guests'_spacing_along_their_rows_and_between_those_A": [9.5, 8.9], "doubts": ["Some of these results are doubtful; see the notes after them."], "results": {"r²SCAN": {"specific_resistance_fOhm_m2": 0.892, "conductance_per_fOhm_m2": 0.5693, "perfect_crystal's_ballistic_conductance_per_fOhm_m2": 1.16, "percent_of_channels_reflected": 50.8, "percent_that_must_reflect_for_want_of_a_channel_at_the_same_wavevector_of_this_cell": 7.0, "program's_estimate_of_the_k_sum's_error_in_the_conductance_percent": 0.7}, "PBEsol": {"specific_resistance_fOhm_m2": 0.859, "conductance_per_fOhm_m2": 0.5899, "perfect_crystal's_ballistic_conductance_per_fOhm_m2": 1.2, "percent_of_channels_reflected": 50.7, "percent_that_must_reflect_for_want_of_a_channel_at_the_same_wavevector_of_this_cell": 6.0, "program's_estimate_of_the_k_sum's_error_in_the_conductance_percent": 0.7}, "LAK": {"specific_resistance_fOhm_m2": 0.935, "conductance_per_fOhm_m2": 0.5453, "perfect_crystal's_ballistic_conductance_per_fOhm_m2": 1.11, "percent_of_channels_reflected": 51.0, "percent_that_must_reflect_for_want_of_a_channel_at_the_same_wavevector_of_this_cell": 7.0, "program's_estimate_of_the_k_sum's_error_in_the_conductance_percent": 0.7}}, "clean_boundary's_specific_resistance_fOhm_m2": {"r²SCAN": 0.76, "PBEsol": 0.741, "LAK": 0.792}, "added_resistance_fOhm_m2": {"r²SCAN": 0.132, "PBEsol": 0.118, "LAK": 0.143}, "added_as_percent_of_the_clean": {"r²SCAN": 17, "PBEsol": 16, "LAK": 18}, "agreement": "All 3 methods with a value have it raise the resistance, by 16% to 18%.", "in_r²SCAN": {"guest's_neighbours_within_1.25_times_its_shortest_bonds_A": {"Mo": [2.08, 2.09, 2.16, 2.18, 2.19]}, "widening_over_the_clean_boundary_A": 0.07, "grains'_slide_from_the_start_A": 0.04, "largest_change_in_a_distance_under_3.5_A_from_the_start_A": 0.03, "guest's_Bader_charge_e": -0.83}, "notes_on_the_results": {"doubts": ["In r²SCAN and PBEsol and LAK this cell or the clean one lacks the second, refined self-consistent run, so their difference is less sure."]}}, {"guests_per_nm2": 2.37, "guests'_spacing_along_their_rows_and_between_those_A": [5.5, 7.7], "doubts": ["Some of these results are doubtful; see the notes after them."], "results": {"r²SCAN": {"specific_resistance_fOhm_m2": 1.06, "conductance_per_fOhm_m2": 0.5191, "perfect_crystal's_ballistic_conductance_per_fOhm_m2": 1.16, "percent_of_channels_reflected": 55.1, "percent_that_must_reflect_for_want_of_a_channel_at_the_same_wavevector_of_this_cell": 8.0, "program's_estimate_of_the_k_sum's_error_in_the_conductance_percent": 0.7}, "PBEsol": {"specific_resistance_fOhm_m2": 1.01, "conductance_per_fOhm_m2": 0.5405, "perfect_crystal's_ballistic_conductance_per_fOhm_m2": 1.2, "percent_of_channels_reflected": 54.8, "percent_that_must_reflect_for_want_of_a_channel_at_the_same_wavevector_of_this_cell": 8.0, "program's_estimate_of_the_k_sum's_error_in_the_conductance_percent": 0.7}, "LAK": {"specific_resistance_fOhm_m2": 1.12, "conductance_per_fOhm_m2": 0.4946, "perfect_crystal's_ballistic_conductance_per_fOhm_m2": 1.11, "percent_of_channels_reflected": 55.5, "percent_that_must_reflect_for_want_of_a_channel_at_the_same_wavevector_of_this_cell": 9.0, "program's_estimate_of_the_k_sum's_error_in_the_conductance_percent": 0.7}}, "clean_boundary's_specific_resistance_fOhm_m2": {"r²SCAN": 0.76, "PBEsol": 0.741, "LAK": 0.792}, "added_resistance_fOhm_m2": {"r²SCAN": 0.302, "PBEsol": 0.274, "LAK": 0.331}, "added_as_percent_of_the_clean": {"r²SCAN": 40, "PBEsol": 37, "LAK": 42}, "agreement": "All 3 methods with a value have it raise the resistance, by 37% to 42%.", "in_r²SCAN": {"guest's_neighbours_within_1.25_times_its_shortest_bonds_A": {"Mo": [2.08, 2.09, 2.16, 2.19, 2.19]}, "widening_over_the_clean_boundary_A": 0.16, "grains'_slide_from_the_start_A": 0.05, "largest_change_in_a_distance_under_3.5_A_from_the_start_A": 0.12, "guest's_Bader_charge_e": -0.84}, "notes_on_the_results": {"doubts": ["In r²SCAN and PBEsol and LAK this cell or the clean one lacks the second, refined self-consistent run, so their difference is less sure."]}}, {"guests_per_nm2": 4.75, "guests'_spacing_along_their_rows_and_between_those_A": [2.7, 7.7], "doubts": ["Some of these results are doubtful; see the notes after them."], "results": {"r²SCAN": {"specific_resistance_fOhm_m2": 1.31, "conductance_per_fOhm_m2": 0.4605, "perfect_crystal's_ballistic_conductance_per_fOhm_m2": 1.16, "percent_of_channels_reflected": 60.2, "percent_that_must_reflect_for_want_of_a_channel_at_the_same_wavevector_of_this_cell": 11.0, "program's_estimate_of_the_k_sum's_error_in_the_conductance_percent": 0.6}, "PBEsol": {"specific_resistance_fOhm_m2": 1.23, "conductance_per_fOhm_m2": 0.4833, "perfect_crystal's_ballistic_conductance_per_fOhm_m2": 1.2, "percent_of_channels_reflected": 59.6, "percent_that_must_reflect_for_want_of_a_channel_at_the_same_wavevector_of_this_cell": 11.0, "program's_estimate_of_the_k_sum's_error_in_the_conductance_percent": 0.6}, "LAK": {"specific_resistance_fOhm_m2": 1.39, "conductance_per_fOhm_m2": 0.4359, "perfect_crystal's_ballistic_conductance_per_fOhm_m2": 1.11, "percent_of_channels_reflected": 60.8, "percent_that_must_reflect_for_want_of_a_channel_at_the_same_wavevector_of_this_cell": 11.0, "program's_estimate_of_the_k_sum's_error_in_the_conductance_percent": 0.7}}, "clean_boundary's_specific_resistance_fOhm_m2": {"r²SCAN": 0.76, "PBEsol": 0.741, "LAK": 0.792}, "added_resistance_fOhm_m2": {"r²SCAN": 0.548, "PBEsol": 0.493, "LAK": 0.603}, "added_as_percent_of_the_clean": {"r²SCAN": 72, "PBEsol": 66, "LAK": 76}, "agreement": "All 3 methods with a value have it raise the resistance, by 66% to 76%.", "in_r²SCAN": {"guest's_neighbours_within_1.25_times_its_shortest_bonds_A": {"Mo": [2.13, 2.17, 2.18, 2.32, 2.32]}, "widening_over_the_clean_boundary_A": 0.42, "grains'_slide_from_the_start_A": 0.16, "largest_change_in_a_distance_under_3.5_A_from_the_start_A": 0.36, "guest's_Bader_charge_e": -0.83}, "notes_on_the_results": {"doubts": ["In r²SCAN and PBEsol and LAK this cell or the clean one lacks the second, refined self-consistent run, so their difference is less sure."]}}], "the_boundary": {"about": "In r²SCAN, for the clean boundary in the periodic bicrystal. A bond joins atoms within 3.8 Å. An atom is disturbed if its neighbours lie, as a root mean square, over a tenth of the shortest bond from their places in either grain.", "lattice_constants_A": [3.151, 3.151, 3.151], "energy_J_m2": 0.673, "excess_volume_A3_per_A2": 0.07, "repeat's_area_A2": 21.1, "the_boundary's_plane_is": "no mirror or glide plane", "disturbed_atoms_per_nm2": 28.5, "net_bonds_missing_per_nm2": 0.0, "shortest_distances_A": {"bicrystal": {"Mo–Mo": 2.7}, "bulk": {"Mo–Mo": 2.73}}}, "structure_at_4.75_guests_per_nm2": {"guest's_place_among_the_atoms_between_counted_from_0": 15, "repeat_in_the_plane_A": [[7.7178, 0.0, 0.0], [0.0, 2.7287, 0.0]], "lower_crystal": {"fills_the_heights_below_A": 3.389, "vectors_A": [[0.0, -2.7287, 0.0], [2.5726, 0.9096, 0.0], [-1.2863, 0.9096, 2.2279]], "atoms_A": [["Mo", 5.133, 0.474, 6.731]]}, "atoms_between_A": [["Mo", 6.416, 2.291, 4.508], ["Mo", 1.272, 0.474, 4.504], ["Mo", 3.843, 1.387, 4.505], ["Mo", 7.704, 1.386, 6.73], ["Mo", 2.56, 2.293, 6.732], ["Mo", 5.126, 0.467, 6.736], ["Mo", 6.408, 2.292, 8.94], ["Mo", 1.274, 0.469, 8.958], ["Mo", 3.844, 1.389, 8.976], ["Mo", 7.689, 1.365, 11.168], ["Mo", 2.576, 2.314, 11.198], ["Mo", 5.147, 0.485, 11.206], ["Mo", 1.132, 0.52, 13.251], ["Mo", 4.081, 1.387, 13.464], ["Mo", 6.443, 2.313, 13.518], ["F", 2.26, 1.734, 14.594], ["Mo", 7.461, 1.422, 15.996], ["Mo", 5.032, 2.308, 16.042], ["Mo", 2.435, 0.484, 16.369], ["Mo", 6.281, 0.493, 18.321], ["Mo", 1.114, 2.322, 18.367], ["Mo", 3.723, 1.372, 18.378], ["Mo", 7.553, 1.392, 20.58], ["Mo", 2.418, 0.481, 20.587], ["Mo", 5.005, 2.304, 20.588], ["Mo", 3.704, 1.397, 22.815], ["Mo", 6.277, 0.482, 22.811], ["Mo", 1.128, 2.299, 22.816]], "upper_crystal": {"fills_the_heights_above_A": 23.929, "vectors_A": [[2.5726, -0.9096, 0.0], [0.0, 2.7287, 0.0], [-1.2863, -0.9096, 2.2279]], "atoms_A": [["Mo", 4.987, -0.426, 20.587]]}}, "run_times": ["r²SCAN relaxation between two leads, in our DFT code, 2 runs (45 to 46 atoms): 91 to 190 s each on 16 vCPUs (AMD EPYC, AMD EPYC 9755).", "r²SCAN relaxation of a bicrystal and its third vector, in our DFT code, 4 runs (78 to 157 atoms): 50 to 549 s each on 32 vCPUs (AMD EPYC, AMD EPYC 9755, Intel Xeon).", "r²SCAN relaxation between two leads, in our DFT code, 2 runs (91 to 181 atoms): 216 to 587 s each on 32 vCPUs (AMD EPYC, Intel Xeon).", "r²SCAN transmission in our DFT code, 2 runs (139 to 277 atoms): 213 to 731 s each on one H100.", "PBEsol transmission in our DFT code, 2 runs (139 to 277 atoms): 240 to 599 s each on one H100.", "LAK transmission in our DFT code, 2 runs (139 to 277 atoms): 232 to 767 s each on one H100.", "r²SCAN transmission in our DFT code, 2 runs (69 to 70 atoms): 2,632 to 2,948 s each on 16 vCPUs (Intel Xeon, Intel Xeon 6975P-C).", "PBEsol transmission in our DFT code, 2 runs (69 to 70 atoms): 1,259 to 2,335 s each on 16 vCPUs (AMD EPYC, Intel Xeon 6975P-C).", "LAK transmission in our DFT code, 2 runs (69 to 70 atoms): 3,783 to 3,972 s each on 16 vCPUs (AMD EPYC 9755, Intel Xeon).", "r²SCAN relaxation of a bicrystal and its third vector, in our DFT code, 2 runs (39 to 40 atoms): 44 to 122 s each on 16 vCPUs (AMD EPYC)."]}